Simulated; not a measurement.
{"material": "A free film of antipolar orthorhombic (Pbca) Hf0.5Zr0.5O2 with (210) faces, 3 layers of cations thick, at its crystal's own lattice, bare", "series": ["A free film of antipolar orthorhombic (Pbca) Hf0.5Zr0.5O2 with (210) faces, at its crystal's own lattice, bare. What changes is the thickness.", "A free film of Hf0.5Zr0.5O2 with faces that come from the fluorite cube's {110}, 3 layers of cations thick, at its crystal's own lattice, bare. What changes is the phase and its face.", "A free film of a compound in the phase antipolar orthorhombic (Pbca) with (210) faces, 3 layers of cations thick, at its crystal's own lattice, bare. What changes is the compound."], "method": "Plane-wave PAW DFT in VASP 6.6.1, with static nuclei and a 600 eV cutoff, on a neutral periodic film of Zr6Hf6O24 with 14 Å of vacuum and a dipole correction. It was cut from the crystal's r²SCAN+rVV10 structure (indexed on a cell of 10.024, 5.238 and 5.063 Å at 90.0°, 90.0° and 90.0°), with a face of 5.063 × 14.499 Å at 90.0°. Hf and Zr fill alternate planes, which cross the film. Energies are on a 2×1 k-mesh that is shifted off Γ. Levels are on a 2×2 one with Γ, which can miss a band's edge, and so are HSE06's energies, as differences from r²SCAN+rVV10's. One-shot HSE06 is HSE06's energy and levels on r²SCAN+rVV10's orbitals, without self-consistency. There is no vibrational energy, substrate or electrode. The learned potential PET-MAD, with an electrostatic term of ours, relaxed 3565 arrangements of a face on 6 cuts of the crystal, with the inside held, and then 100 whole films. It also relaxed 21 starts made from the forms that like films take at another thickness or strain, in a smaller cell or in a like compound, or from its own with Hf and Zr exchanged. This film comes from such a start. With steps from PET-MAD, r²SCAN+rVV10 relaxed 6 structures, and this is the lowest that keeps the phase. The others ended +0.16, -1.11, +1.92, +2.52 and +2.61 eV from it. No larger cell was searched, and no other phase unless this film or a like one fell into it. Every atom was free, with no symmetry. The other functionals' values are single points on that structure and on its crystal's. By our own marks, a film keeps its phase if at most a twentieth of its middle layers' bonds break, as few are new, and as vectors they lie within 0.35 Å of the crystal's on average. A bond that moves by over 1.2 Å counts as broken.", "known_errors": ["r²SCAN+rVV10's bare surface energies, as means over Wulff shapes, against 17 measured on oxides, nearly all by calorimetry on powders: 28% off on average (our mark is 25%), and 7 are too large in size; the changes between them are 79% off (mark 50%), and 37 of 49 go the right way. This missed our marks. The measurements disagree too: monoclinic ZrO2 has 3.45 J/m² by its heat of solution (Radha et al., 2009), and 1.93 by that of adsorbing water (Drazin and Castro, 2015).", "r²SCAN+rVV10's shifts of the outer atoms, against 18 from diffraction on TiO2, Al2O3, MgO and ZnO: 64% off on average (our mark is 40%), and 12 are too large in size; 16 of 18 have the right sign. This missed our marks.", "The crystals' ionisation energies in HSE06, one-shot or self-consistent, against 9 from photoemission on oxides and GaN: 7% off on average (our mark is 10%), and 3 are too large in size; the changes between them are 71% off (mark 50%), and 24 of 27 go the right way. This missed our marks.", "A search with twice the effort, from another seed, found a lower form, by over 0.02 J/m², in 0 of 40 bare films that keep their phase. The largest gain was 0.00 J/m², or 0% of their mean surface energy.", "The records give the forms so found, but a film with no such start may have missed as much.", "In PBEsol, Quantum ESPRESSO's energies for each area differ from VASP's by 1.1% on average, in 82 of our bare films.", "On average over the 306 of our bare Hf0.5Zr0.5O2 films that had both, one-shot HSE06 differs from self-consistent HSE06 by 0.2% in the energy for each area, +0.05 eV (+0.6%) in the ionisation energy and +0.13 eV (+2.4%) in the gap."], "doubts": ["Some of these results are doubtful; see the notes after them."], "thickness_at_the_crystal's_density_nm": 0.54, "r²SCAN+rVV10_phase": "Of the 22 bonds that its middle has as cut, it has broken 0, and it has made 0 new. As vectors they lie 0.32 Å from the crystal's. The coordination there is 6.2. So it keeps its phase. It is only metastable, as another film that was found lies 1.11 eV a cell (93 meV per cation) lower in r²SCAN+rVV10, at the same lattice. Of the 34 bonds that that one's middle has as cut, it has broken 5, and it has made 2 new. As vectors they lie 0.78 Å from the crystal's. The coordination there is 5.5. So it has left its phase, as it was cut. Of the compound's crystals that we calculated, each turned and strained to fit, the nearest to its middle is tetragonal (P4₂/nmc), with the atoms a root-mean-square 0.52 Å off, and the next is polar orthorhombic (Pca2₁), at 0.60 Å. That is no close fit.", "energies": {"about": "The film's energy over that of its crystal, for the area of its two faces, so it's their mean.", "surface_energy_J_per_m2": {"r²SCAN+rVV10": 1.857, "r²SCAN": 1.621, "PBEsol": 1.494, "LDA": 1.717, "one-shot HSE06": 1.481, "HSE06": 1.477, "spread_as_percent_of_the_main_value": 20}, "the_compound's_usual_phase": "monoclinic (P2₁/c)", "the_film's_energy_over_that_phase's_crystal_meV_per_cation": {"r²SCAN+rVV10": 1440.2, "r²SCAN": 1279.5, "PBEsol": 1182.1, "LDA": 1338.1, "one-shot HSE06": 1186.1, "HSE06": 1183.9}, "its_own_crystal's_part_of_that_meV_per_cation": {"r²SCAN+rVV10": 22.0, "r²SCAN": 41.3, "PBEsol": 41.1, "LDA": 27.2, "one-shot HSE06": 55.1, "HSE06": 55.9}}, "r²SCAN+rVV10_stress": {"about": "The film's stress beyond its crystal's, as the mean of its two faces. It's positive where a face would shrink, and x is along the cell's first axis.", "surface_stress_N_per_m": {"xx": -1.91, "yy": 2.36, "xy": 0.02}}, "levels_eV": {"the_top's_vacuum_over_the_bottom's": {"r²SCAN+rVV10": -0.04, "r²SCAN": -0.04, "PBEsol": -0.04, "LDA": -0.04, "HSE06": -0.04}, "about_the_edges": "Against the vacuum beside each face. The film's own edges are its last filled and first empty levels, wherever in the film they lie. The crystal's edges are those of the bulk, placed by the mean potential at the middle layers' cations, so they leave out surface states and confinement.", "the_film's_own_edges": {"r²SCAN+rVV10": {"top": {"ionisation_energy": 6.37, "electron_affinity": 2.51}, "bottom": {"ionisation_energy": 6.41, "electron_affinity": 2.55}, "gap": 3.86}, "one-shot HSE06": {"top": {"ionisation_energy": 7.13, "electron_affinity": 2.06}, "bottom": {"ionisation_energy": 7.17, "electron_affinity": 2.1}, "gap": 5.07}, "HSE06": {"top": {"ionisation_energy": 7.09, "electron_affinity": 2.11}, "bottom": {"ionisation_energy": 7.13, "electron_affinity": 2.15}, "gap": 4.98}}, "the_crystal's_edges": {"r²SCAN+rVV10": {"top": {"ionisation_energy": 6.78, "electron_affinity": 2.23}, "bottom": {"ionisation_energy": 6.83, "electron_affinity": 2.27}, "gap": 4.55}, "one-shot HSE06": {"top": {"ionisation_energy": 7.54, "electron_affinity": 1.76}, "bottom": {"ionisation_energy": 7.59, "electron_affinity": 1.8}, "gap": 5.79}, "HSE06": {"top": {"ionisation_energy": 7.5, "electron_affinity": 1.81}, "bottom": {"ionisation_energy": 7.55, "electron_affinity": 1.86}, "gap": 5.69}}}, "r²SCAN+rVV10_structure": {"about": "Coordinations are Hoppe's effective ones, with their weighted bond lengths. An anion's charge is Bader's, with its hydrogens'. A face's anions are those down to 1.2 Å under its outer layer of cations.", "space_group_within_0.05_A": "P1", "its_cut_leaves_two_like_faces": true, "the_crystal": {"coordination": 6.9, "bond_A": 2.141, "bader_charge_e": 2.67, "anions": ["8 O on 3 cations at 2.11 Å, -1.33 e", "8 O on 4 cations at 2.18 Å, -1.34 e"]}, "layers_of_cations_from_the_top": {"coordination": [5.4, 6.2, 5.4], "bond_A": [2.073, 2.126, 2.082], "bader_charge_e": [2.57, 2.63, 2.58]}, "each_face's_anions_and_any_foreign_ones_inside": {"top": ["2 O on 2 cations at 2.00 Å, -1.26 e", "8 O on 3 cations at 2.12 Å, -1.30 e", "2 O on 4 cations at 2.17 Å, -1.32 e"], "bottom": ["2 O on 2 cations at 1.99 Å, -1.26 e", "8 O on 3 cations at 2.12 Å, -1.30 e", "2 O on 4 cations at 2.17 Å, -1.31 e"]}, "cell_A": [[5.063, 0.0, 0.0], [0.0, 14.499, 0.0], [0.0, 0.0, 19.5]], "fractional_positions": {"O": "0.0115 0.8971 0.6413; 0.9570 0.6635 0.6402; 0.5330 0.9065 0.6354; 0.0945 0.0965 0.6206; 0.4135 0.7447 0.5925; 0.6134 0.1658 0.5643; 0.9806 0.4880 0.5607; 0.4614 0.5054 0.5546; 0.9254 0.7946 0.5350; 0.4956 0.9986 0.5245; 0.9953 0.9843 0.5210; 0.1171 0.2650 0.5160; 0.4919 0.6442 0.4791; 0.6138 0.3690 0.4766; 0.9923 0.6313 0.4763; 0.4214 0.8375 0.4645; 0.9622 0.1212 0.4428; 0.4826 0.1383 0.4358; 0.1124 0.4707 0.4310; 0.9112 0.8870 0.4061; 0.5930 0.5355 0.3788; 0.0286 0.7210 0.3643; 0.4615 0.9671 0.3596; 0.5044 0.7321 0.3587", "Hf": "0.7729 0.7827 0.6271; 0.2684 0.8796 0.5599; 0.2298 0.4022 0.5129; 0.7352 0.5145 0.4737; 0.7071 0.0106 0.4343; 0.2817 0.6144 0.3944", "Zr": "0.7875 0.0144 0.6072; 0.2057 0.6178 0.5669; 0.2353 0.1172 0.5246; 0.7266 0.2297 0.4802; 0.7654 0.7497 0.4389; 0.2716 0.8493 0.3706"}}, "notes_on_the_results": {"doubts": ["Any faces with which it leaves its phase are passed over, so its faces needn't be those that it has at other thicknesses.", "It was cut through a plane of cations, which left at least one face grooved or stepped, with its outer plane only partly filled. Its layers here are equal groups of cations in order of their heights as cut, and one may span two planes. It's so thin that our marks say little about its phase.", "No barrier towards the lower film was calculated, so this one may only rest on a shoulder on the way there."]}, "run_times": ["a crystal's r²SCAN+rVV10 relaxation in VASP, with steps from PET-MAD, 6 runs (12 to 24 atoms): 246 to 776 s each on 16 vCPUs (AMD EPYC, Intel Xeon).", "a search of the faces with the learned potential PET-MAD, 6 runs (36 atoms): 444 to 1,251 s each on 16 vCPUs (AMD EPYC, Intel Xeon).", "a film's r²SCAN+rVV10 relaxation in VASP, with steps from PET-MAD, 6 runs (36 atoms): 561 to 1,032 s each on 16 vCPUs (AMD EPYC, Intel Xeon).", "relaxations with the learned potential PET-MAD, 4 runs (36 atoms): 39 to 69 s each on 8 vCPUs (AMD EPYC, Intel Xeon).", "a film's single points in VASP, in r²SCAN+rVV10, r²SCAN, PBEsol and the LDA, with Bader's charges by critic2 (36 atoms): 598 s on 16 vCPUs (Intel Xeon).", "a film's one-shot HSE06 single point in VASP, after one in r²SCAN+rVV10 (36 atoms): 677 s on 16 vCPUs (AMD EPYC).", "a film's HSE06 single point in VASP, after one in r²SCAN+rVV10 (36 atoms): 2,658 s on 32 vCPUs (Intel Xeon).", "a crystal's single points in VASP, in r²SCAN+rVV10, r²SCAN, PBEsol and the LDA, with Bader's charges by critic2, 3 runs (12 to 24 atoms): 291 to 362 s each on 16 vCPUs (AMD EPYC, Intel Xeon).", "a crystal's one-shot HSE06 single point in VASP, after one in r²SCAN+rVV10, 2 runs (24 atoms): 251 to 497 s each on 16 vCPUs (AMD EPYC, Intel Xeon).", "a crystal's HSE06 single point in VASP, after one in r²SCAN+rVV10, 3 runs (12 to 24 atoms): 929 to 7,734 s each on 32 vCPUs (AMD EPYC, Intel Xeon).", "a crystal's one-shot HSE06 single point in VASP, after one in r²SCAN+rVV10 (12 atoms): 210 s on 8 vCPUs (AMD EPYC)."]}